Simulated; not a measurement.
{"formula": "Fe2CoRh", "space_group": "P4/mmm", "property": "electric field gradients and quadrupole couplings", "method": {"name": "r²SCAN", "program": "dft", "known_error": "In our tests on 74 crystals, none a known magnet or with a U, 83 quadrupole couplings lay typically 10% from the measured ones, but small ones can be far off, and in four salts with nearly degenerate d orbitals Fe's Mössbauer splittings were mostly 1.6 to 3 times too large."}, "notes": ["The gradients are for atoms at rest. Vzz is the tensor's principal value of largest size. A coupling is the size of eQVzz/h, for the isotope's tabulated quadrupole moment Q (Stone, IAEA, INDC(NDS)-0833, 2021).", "The gradients are those of the magnetic state, whose order, uneven filling of the orbitals or slight distortion can give a site a gradient or an asymmetry that the structure's symmetry forbids. Where it makes a site's atoms differ, the largest is given. An NQR line leaves out the hyperfine field of that order, which would split it.", "The remaining notes are on the crystal's structure and ground state.", "r²SCAN puts the magnetic metals Cr, Fe and Co too low in energy beside many of their compounds, so one that has been made can seem unstable, most of all where that element is among its competing phases.", "r²SCAN can give a metal moments that are too large, or that the real one lacks, and can choose the wrong order."], "caution": "Some of these results are doubtful; see the notes after them.", "structure": {"cell": {"a": 4.134, "c": 2.937}, "sites": [["Fe", "2e", 0, 0.5, 0.5], ["Co", "1a", 0, 0, 0], ["Rh", "1c", 0.5, 0.5, 0]], "relaxed_in": "r²SCAN", "starting_structure": "a calculated one from the Alexandria database"}, "values": {"sites": {"Fe": {"Vzz_1e21_V_per_m2": 1.13, "asymmetry": 0.96}, "Co": {"Vzz_1e21_V_per_m2": 0.5, "asymmetry": 0.0, "Vzz_axis": "along c", "isotope": "59Co", "quadrupole_coupling_size_MHz": 5.04, "highest_NQR_line_MHz": 1.08}, "Rh": {"Vzz_1e21_V_per_m2": 0.23, "asymmetry": 0.0}}}, "ground_state": {"method": "r²SCAN", "program": "dft", "energy_above_hull_meV_per_atom": 36, "magnetic_order": "ferromagnetic"}, "notes_on_the_results": {"notes": ["By Löwdin's projections, Co's d orbitals hold 7.76 electrons, and dxy + dx²−y² − (dxz + dyz)/2 − dz² is 0.00, with z along the axis of Vzz. These counts move charge from anions to cations, so they compare only between sites with like neighbours, and to about 0.03 electron. A positive imbalance makes Vzz more positive, but uneven p orbitals, which aren't counted, often outweigh it.", "At Fe and Rh, a coarser mesh of k-points may change the gradient by up to a quarter, or by 0.04 × 10²¹ V/m² where it is small.", "Where the asymmetry is near 1, Vzz's sign and axis say little.", "The remaining notes are on the crystal's structure and ground state.", "The ground state leaves out spin–orbit coupling, which is strong on Rh, and can change or remove the moments, and with them the order and any gap."]}, "run_times": {"this_property": ["r²SCAN single point with electric field gradients, 2 runs (4 atoms, spin-polarised): 56 s (7,448 k-points) and 69 s (19,494 k-points) on 16 vCPUs (Intel Xeon).", "r²SCAN single point (4 atoms, 4,096 k-points, spin-polarised): 3.6 min on 4 vCPUs (Intel Xeon).", "Together these used 48 vCPU-minutes."]}}